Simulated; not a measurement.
{"formula": "ZrSnSe4", "space_group": "Imm2", "property": "band gap", "method": {"name": "HSE06, without phonons or spin–orbit coupling, but for the values that name the coupling", "program": "dft"}, "notes": ["HSE06's band edges were sought on its k-mesh, at points where the ground state's bands lie at or near their edges, and where its own levels pointed to a narrower gap. So a place that symmetry doesn't fix is usually taken from those bands, and is only rough.", "The change that spin–orbit coupling makes to the gap is from HSE06 made self-consistent with it.", "In our tests on 16 gaps under 4 eV, HSE06 with the coupling was 0.2 eV narrower than measured on average, and it can be 1 eV narrower in an ionic crystal.", "Coordinates of k are in the reciprocal axes of the conventional cell."], "values": {"band_gap_eV": 0.89, "gap_type": "indirect", "valence_top_at": "near k = (0, 0.1, 1)", "conduction_bottom_at": "near k = (0.28, 0.5, 0.5)", "least_direct_gap_eV": 1.28, "least_direct_gap_at": "near k = (0, 0.08, 1)", "band_gap_with_spin_orbit_eV": 0.81, "least_direct_gap_with_spin_orbit_eV": 1.21}, "structure": {"cell": {"a": 3.801, "b": 5.611, "c": 14.906}, "sites": [["Zr", "2a", 0, 0, 0], ["Sn", "2a", 0, 0, 0.317], ["Se", "2b", 0, 0.5, 0.3698], ["Se", "2b", 0, 0.5, 0.946], ["Se", "4d", 0, 0.2901, 0.6108]], "relaxed_in": "r²SCAN+rVV10", "starting_structure": "a calculated one, made by putting other elements into a structure from the Materials Project or the Crystallography Open Database and relaxing it with the learned potential PET-OMat"}, "ground_state": {"method": "r²SCAN+rVV10", "program": "dft", "energy_above_hull_meV_per_atom": 58, "band_gap_eV": 0.49, "band_gap_with_spin_orbit_eV": 0.42, "magnetic_order": "none"}, "notes_on_the_results": {"on_the_method": {"known_error": "In our tests on 27 semiconductors to which it gave under 1 eV, HSE06 missed the measured gap by 0.2 eV on average."}}, "run_times": {"this_property": ["HSE06 single point with band energies, 2 runs (6 atoms): 12 s (36 k-points, bands at 4 k-points) and 34 s (135 k-points, bands at 13 k-points) on 16 vCPUs (AMD EPYC).", "HSE06+SOC single point with band energies (6 atoms, 36 k-points, bands at 4 k-points): 89 s on 16 vCPUs (AMD EPYC).", "Together these used 36 vCPU-minutes."]}}